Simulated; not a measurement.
{"formula": "YRhPO", "space_group": "P4/nmm", "property": "plasma frequency and Fermi velocity", "method": {"name": "r²SCAN", "program": "The DFT code and BoltzTraP2 26.3.1", "known_error": "In our tests on 28 metals, its plasma frequencies missed the measured ones by 13% in the median and were mostly too high, most of all in the magnets Fe and FeSn, at 1.7 and 2.6 times the measured."}, "notes": ["BoltzTraP2 interpolated the bands from 546 irreducible k-points. The sums over the Fermi surface are at 300 K, without spin–orbit coupling. The plasma frequency is Drude's, unscreened. All electrons are taken to have one mean free path λ, which isn't calculated. Correlations that make electrons heavier are left out.", "These are the figures of the magnetic order that is given, and can change much with that order."], "caution": "The crystal's structure or ground state is in some doubt; see the notes after the results.", "values": {"plasma_frequency_eV": 3.49, "rms_fermi_velocity_1e5_m_per_s": 4.38, "resistivity_times_mean_free_path_1e-16_ohm_m2": 20.2, "lowest_plasma_frequency_eV": 0.28, "highest_plasma_frequency_eV": 4.27, "resistivity_times_mean_free_path_along_best_axis_1e-16_ohm_m2": 13.5, "resistivity_times_mean_free_path_along_worst_axis_1e-16_ohm_m2": null}, "structure": {"origin_choice": 2, "cell": {"a": 3.942, "c": 8.018}, "sites": [["Y", "2c", 0.25, 0.25, 0.3659], ["Rh", "2a", 0.75, 0.25, 0], ["P", "2c", 0.25, 0.25, 0.8437], ["O", "2b", 0.75, 0.25, 0.5]], "relaxed_in": "r²SCAN", "starting_structure": "a calculated one from the Alexandria database"}, "ground_state": {"method": "r²SCAN", "program": "dft", "energy_above_hull_meV_per_atom": 20, "magnetic_order": "antiferromagnetic", "kind_of_order_is_decided_in_this_method": false}, "notes_on_the_results": {"notes": ["The plasma frequency is 4.27 eV in the ab plane and 0.28 along c, with a root mean square of 3.49. On their own k-mesh, these sums have 0.38 states per eV and atom at the Fermi level.", "The resistivity times λ is 13.5 × 10⁻¹⁶ Ω m² in the ab plane and 3400 along c, with a harmonic mean of 20.2. A product of over 999 isn't given as a value, since it is only rough, and the k-mesh's noise can make it far too low.", "The remaining notes are on the crystal's structure and ground state.", "The magnetic order is undecided, since the lowest states are too close to rank with confidence. DFT often gives a metal weak moments that the real one lacks, so this one's may not be real."]}, "run_times": {"this_property": ["r²SCAN single point with band energies, 8 runs (16 atoms, 392 k-points, spin-polarised): from 15 s (bands at 44 k-points) to 59 s (bands at 320 k-points) on 16 vCPUs (AMD EPYC), summing to 5.1 min.", "BoltzTraP2, band interpolation and Boltzmann transport, 4 runs (16 atoms, 16 bands): from 5 s (44 irreducible k-points) to 7 s (546 irreducible k-points) on 4 vCPUs (AMD EPYC), summing to 23 s.", "Together these used 83 vCPU-minutes."]}}